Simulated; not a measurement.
{"formula": "Mn2Co3Zn3", "space_group": "Pmmm", "property": "relaxed structure and formation energy", "method": {"name": "r²SCAN", "program": "dft", "known_error": "On magnetic metals in our tests, it missed measured formation enthalpies by 0.08 eV per atom and volumes by 2% on average. Its competing phases and elements may have used any of our builds. Put on one zero, their energies agreed within 0.13 meV per atom in nine of ten, but about one magnetic run in fifty ended in another state."}, "notes": ["A learned potential took the relaxation's first steps, and DFT finished it. No distortion of lower symmetry was looked for, except any that an order of spins or orbitals brings, so the crystal may be unstable against one.", "The hull is built from a list of measured and predicted phases of these elements, in the same method. Most of those were relaxed by a learned potential and then loosely by DFT, which in a few left the potential's cell as it was.", "In our tests the cohesive energies of 22 transition metals missed by 0.4 eV per atom on average, and a compound carries its elements' errors in proportion.", "The states at the Fermi level are averaged over about 0.1 eV.", "A label such as Co1 counts that element's sites, in the structure's order.", "The formation energy is relative to antiferromagnetic δ-Mn (lower in r²SCAN than its usual form), ferromagnetic fcc Co (lower in r²SCAN than its usual form) and hcp Zn.", "Our list of phases has no other structure of this formula, so none was compared.", "r²SCAN puts the magnetic metals Cr, Fe and Co too low in energy beside many of their compounds, so one that has been made can seem unstable, most of all where that element is among its competing phases. In our tests, the formation energies of CoSb, Co₂P, Zr₂Co, HfCo₂, FeGe, FeSi and Cr₃Si lay about 0.1 to 0.2 eV per atom above measured ones, but those of Pt's alloys with Cr or Fe (CrPt₃, FePt, FePt₃ and Fe₃Pt) lay about as far below.", "r²SCAN can give a metal moments that are too large, or that the real one lacks, and can choose the wrong order."], "structure": {"cell": {"a": 3.464, "b": 3.779, "c": 7.59}, "sites": [["Mn", "2q", 0, 0, 0.2455], ["Co", "1b", 0.5, 0, 0], ["Co", "1d", 0.5, 0, 0.5], ["Co", "1e", 0, 0.5, 0], ["Zn", "1g", 0, 0.5, 0.5], ["Zn", "2t", 0.5, 0.5, 0.2446]], "relaxed_in": "r²SCAN", "before_relaxation": {"source": "a calculated one from the Alexandria database", "space_group": "Pmmm", "cell": {"a": 3.71, "b": 3.724, "c": 7.2}, "sites": [["Mn", "2q", 0, 0, 0.2374], ["Co", "1b", 0.5, 0, 0], ["Co", "1d", 0.5, 0, 0.5], ["Co", "1e", 0, 0.5, 0], ["Zn", "1g", 0, 0.5, 0.5], ["Zn", "2t", 0.5, 0.5, 0.2412]]}}, "values": {"formation_energy_eV_per_atom": -0.098, "energy_above_hull_meV_per_atom": 35, "cohesive_energy_eV_per_atom": 3.23, "band_gap_eV": 0.0, "states_at_fermi_level_per_eV_per_atom": 0.29, "unenhanced_sommerfeld_coefficient_mJ_per_K2_per_mol_of_atoms": 0.68, "density_g_per_cm3": 8.07, "volume_Å3_per_atom": 12.42, "magnetic_order": "ferromagnetic", "kind_of_order_is_decided_in_this_method": true, "net_moment_μB_per_formula_unit": 11.59, "dimensions_of_bonding": 3, "is_polar": false, "nearest_neighbours_Å": {"Co–Zn": 2.54, "Mn–Co": 2.54}, "neighbours": {"Mn": "6 Co (2 at 2.54, 2 at 2.59 and 2 at 2.65 Å) and 6 Zn (4 at 2.56 and 2 at 2.70 Å) [cuboctahedron]", "Co1": "4 Mn at 2.54 Å, 4 Co at 2.56 Å and 4 Zn at 2.65 Å [cuboctahedron]", "Co2": "8 Zn (4 at 2.56 and 4 at 2.71 Å) and 4 Mn at 2.59 Å [cuboctahedron]", "Co3": "4 Zn at 2.54 Å, 4 Co at 2.56 Å and 4 Mn at 2.65 Å [cuboctahedron]", "Zn1": "4 Co at 2.56 Å, 4 Zn at 2.60 Å and 4 Mn at 2.70 Å [cuboctahedron]", "Zn2": "6 Co (2 at 2.54, 2 at 2.65 and 2 at 2.71 Å), 4 Mn at 2.56 Å and 2 Zn at 2.60 Å [cuboctahedron]"}, "shortest_distances_of_other_pairs_Å": {"Mn–Mn": 3.46}, "lowest_mixture_of_other_formulas": [{"formula": "MnCoZn2", "space_group": "I4/mmm", "share_of_atoms": 0.643, "formation_energy_eV_per_atom": -0.135, "structure_is_from": "Alexandria"}, {"formula": "MnCo2", "space_group": "Cmmm", "share_of_atoms": 0.268, "formation_energy_eV_per_atom": -0.151, "structure_is_from": "our own calculations"}, {"formula": "Co2Zn3", "space_group": "P4_132", "share_of_atoms": 0.089, "formation_energy_eV_per_atom": -0.069, "structure_is_from": "our own calculations"}], "energy_above_that_mixture_meV_per_atom": 35}, "notes_on_the_results": {"notes": ["Its electrons could fill whole bands, but these overlap the next by at least 1.74 eV."]}, "run_times": {"relaxation_and_ground_state": ["The learned potential PET-OMat, first guess at the structure, which DFT may not use (8 atoms): 9 s on 4 vCPUs (AMD EPYC).", "r²SCAN single point, 10 runs (8 atoms, spin-polarised): from 11 s (100 k-points) to 26 s (320 k-points, light settings) on 4 vCPUs (AMD EPYC), summing to 3.0 min.", "r²SCAN single point, 18 runs (spin-polarised): from 10 s (16 atoms, 160 k-points, light settings) to 36 s (16 atoms, 189 k-points, light settings) on 16 vCPUs, summing to 5.6 min.", "r²SCAN relaxation, 4 runs (spin-polarised): from 15 s (8 atoms, 360 k-points, 5 steps) to 57 s (16 atoms, 192 k-points, 7 steps) on 16 vCPUs (AMD EPYC), summing to 2.2 min.", "r²SCAN single point, 2 runs (8 atoms, 320 k-points, spin-polarised, light settings): 42 s to 4.2 min each on 4 vCPUs (AMD EPYC).", "r²SCAN single point with band energies (8 atoms, 880 k-points, bands at 373 k-points, spin-polarised): 23 s on 16 vCPUs (AMD EPYC).", "Together these used 2.7 vCPU-hours."]}}